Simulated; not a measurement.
{"material": "amorphous Ta₀.₉Sc₀.₁O₂.₄ on Ga₂AsP", "family": "amorphous insulators on silicon, germanium and other cubic channels", "design": {"channel": "Ga2AsP", "host": "Ta", "guest": "Sc", "share": 0.1, "nitrogen": 0}, "what": "one periodic stack of amorphous Ta₀.₉Sc₀.₁O₂.₄ and Ga₂AsP(001), with two interfaces", "formula": "Ga48Sc4Ta32As20O98P20", "method": "A stack is periodic, with two abrupt interfaces on Ga₂AsP(001), and has no native oxide, interlayer, hydrogen or fixed charge. Both of the channel's faces end in Ga. The insulator has just enough extra anions to take the electrons of the faces' cut bonds. The channel is an unstrained, ordered cell of eight atoms, and not a random alloy. The insulator was melted and quenched between the faces by the learned potential PET-MAD, with every mass set to 25 u, under restraints that keep the channel whole, its back bonds free of anions, the anions apart and the film unpolarised. Then r²SCAN relaxed it for up to about eight steps at one k-point, with the channel's inner planes held, and lined up the two sides by the potentials at their atoms. The insulator's edges are medians over 6 cells of the glass alone, which PET-MAD quenched and r²SCAN relaxed. They are from PBE0 with 1/ε∞ of exact exchange, in one snapshot of PET-MAD's zero-point and 300 K vibrations. The channel's edges are HSE06's at r²SCAN's lattice, with the valence edge raised as spin–orbit coupling raises r²SCAN's. The code is our DFT code, but for the channel's lattice and spin–orbit shift and the glass's ε∞, which are VASP's.", "check_against_measurements": {"summary": "This method failed its check, against internal photoemission from one group on 12 channels and photoemission from seven groups on silicon. Between channels, a change in the insulator's conduction edge over the channel's valence edge was 0.68 eV off (root mean square), where 0.5 was allowed and predicting no change gives 0.70. A change of insulator was 0.69 eV off for electrons, against 0.64, and 0.87 for holes, against 0.92. Without silica, both were about twice as far off as predicting no change. Against internal photoemission, the conduction edges of insulators other than silica lay 0.5 eV too low on silicon, on average, and 0.5 eV too high on germanium. Barriers for holes were 0.7 eV too high on average, and Al₂O₃'s and HfO₂'s on silicon 0.9 to 2.3 eV too high. Nine of the alloy channels weren't compared, SiGe among them. The channel's gap, which the barrier for electrons subtracts, is unchecked, as are the density, the permittivity and the bonds.", "properties": {}}, "caveats": ["The potential feels no long-range field, and it sets where the ions near the interface end up, and so the interface's dipole. Melting eight pairs again in r²SCAN moved their mean barriers by up to 0.7 eV, and the standard errors leave that out.", "A stack has a gap if r²SCAN gives it over 0.3 eV at its one k-point. The others are averaged in, and the mean is unsound if they are the majority.", "By our own rule, a cell is partly crystallised if its cations' strongest Bragg peak is over half a perfect crystal's. Glassy ones have 0.15 to 0.4 of it, and some lie between.", "The hybrid's gaps of these glasses can miss those of real films by about 2 eV either way. Silica's is 9.9 eV against a measured 8.9 (Afanas'ev and Stesmans, 2000)."], "this_stack": {"electron_barrier_ev": 0.886, "hole_barrier_ev": 2.874, "r2scan_gap_at_one_k_point_ev": 1.968}, "mean_of_all_stacks": {"electron_barrier_ev": 0.816, "hole_barrier_ev": 2.943, "percent_with_a_gap": 100.0}, "partly_crystallised": false, "strongest_bragg_peak_of_the_cations": 0.218, "mean_atom_of_the_channel_faces": {"bonds_to_insulator_anions": 1.875, "bonds_to_insulator_cations": 0.0, "bonds_along_the_face": 0.0, "share_with_under_four_bonds": 0.125}, "largest_force_left_ev_angstrom": 0.175, "quench_ps": 13.8, "structure_from_learned_potential": {"lattice_angstrom": [[11.115, 0.0, 0.0], [0.0, 11.115, 0.0], [0.0, 0.0, 32.96]], "sites_fractional": [["Ga", 0.0257, 0.0148, 0.4111], ["Ga", 0.2244, 0.2144, 0.4303], ["Ga", 0.0326, 0.5097, 0.4239], ["Ga", 0.2297, 0.724, 0.4189], ["Ga", 0.5253, 0.0033, 0.4291], ["Ga", 0.7172, 0.2292, 0.422], ["Ga", 0.5247, 0.5154, 0.4295], ["Ga", 0.7165, 0.7168, 0.4103], ["P", 0.1303, 0.3634, 0.3837], ["As", 0.3742, 0.1145, 0.3864], ["P", 0.1283, 0.8672, 0.377], ["As", 0.379, 0.6132, 0.3817], ["P", 0.6188, 0.3747, 0.3825], ["As", 0.8677, 0.1244, 0.3795], ["P", 0.6195, 0.8753, 0.3792], ["As", 0.8804, 0.6126, 0.3803], ["Ga", 0.0042, 0.25, 0.3385], ["Ga", 0.2492, 0.002, 0.338], ["Ga", 0.9995, 0.7459, 0.3371], ["Ga", 0.2476, 0.4932, 0.3392], ["Ga", 0.4968, 0.2475, 0.3408], ["Ga", 0.7439, 0.9965, 0.3369], ["Ga", 0.4982, 0.745, 0.338], ["Ga", 0.7422, 0.4946, 0.3383], ["P", 0.125, 0.125, 0.2951], ["As", 0.375, 0.375, 0.2951], ["P", 0.125, 0.625, 0.2951], ["As", 0.375, 0.875, 0.2951], ["P", 0.625, 0.125, 0.2951], ["As", 0.875, 0.375, 0.2951], ["P", 0.625, 0.625, 0.2951], ["As", 0.875, 0.875, 0.2951], ["Ga", 0.0044, 0.0, 0.2529], ["Ga", 0.2456, 0.25, 0.2529], ["Ga", 0.0044, 0.5, 0.2529], ["Ga", 0.2456, 0.75, 0.2529], ["Ga", 0.5044, 0.0, 0.2529], ["Ga", 0.7456, 0.25, 0.2529], ["Ga", 0.5044, 0.5, 0.2529], ["Ga", 0.7456, 0.75, 0.2529], ["P", 0.125, 0.375, 0.2108], ["As", 0.375, 0.125, 0.2108], ["P", 0.125, 0.875, 0.2108], ["As", 0.375, 0.625, 0.2108], ["P", 0.625, 0.375, 0.2108], ["As", 0.875, 0.125, 0.2108], ["P", 0.625, 0.875, 0.2108], ["As", 0.875, 0.625, 0.2108], ["Ga", 0.0044, 0.25, 0.1686], ["Ga", 0.2456, 0.0, 0.1686], ["Ga", 0.0044, 0.75, 0.1686], ["Ga", 0.2456, 0.5, 0.1686], ["Ga", 0.5044, 0.25, 0.1686], ["Ga", 0.7456, 0.0, 0.1686], ["Ga", 0.5044, 0.75, 0.1686], ["Ga", 0.7456, 0.5, 0.1686], ["P", 0.125, 0.125, 0.1265], ["As", 0.375, 0.375, 0.1265], ["P", 0.125, 0.625, 0.1265], ["As", 0.375, 0.875, 0.1265], ["P", 0.625, 0.125, 0.1265], ["As", 0.875, 0.375, 0.1265], ["P", 0.625, 0.625, 0.1265], ["As", 0.875, 0.875, 0.1265], ["Ga", 0.0062, 0.0015, 0.085], ["Ga", 0.2419, 0.2488, 0.081], ["Ga", 0.0056, 0.505, 0.0828], ["Ga", 0.2438, 0.7531, 0.0827], ["Ga", 0.5013, 0.0043, 0.0825], ["Ga", 0.7376, 0.2546, 0.0874], ["Ga", 0.5008, 0.5045, 0.087], ["Ga", 0.7497, 0.7469, 0.0845], ["P", 0.1204, 0.3821, 0.0371], ["As", 0.3737, 0.1259, 0.0362], ["P", 0.1193, 0.8794, 0.0402], ["As", 0.3872, 0.6328, 0.0432], ["P", 0.6166, 0.3778, 0.0478], ["As", 0.8745, 0.137, 0.0491], ["P", 0.6312, 0.8752, 0.0418], ["As", 0.8789, 0.6305, 0.0398], ["Ga", 0.9628, 0.2748, 0.0005], ["Ga", 0.2648, 0.9698, 0.9971], ["Ga", 0.9784, 0.7845, 0.9951], ["Ga", 0.2686, 0.4997, 0.0019], ["Ga", 0.4806, 0.2915, 0.0006], ["Ga", 0.7641, 0.0018, 0.007], ["Ga", 0.556, 0.7177, 0.0009], ["Ga", 0.751, 0.4827, 0.0062], ["O", 0.4348, 0.9266, 0.5613], ["O", 0.7382, 0.1418, 0.7713], ["Ta", 0.3951, 0.3135, 0.7789], ["O", 0.0891, 0.8404, 0.6102], ["O", 0.5883, 0.984, 0.7308], ["Ta", 0.9861, 0.9777, 0.6011], ["O", 0.492, 0.9296, 0.4769], ["O", 0.0155, 0.2161, 0.5177], ["O", 0.7092, 0.5526, 0.7641], ["O", 0.6225, 0.5699, 0.8462], ["O", 0.1573, 0.328, 0.6207], ["O", 0.128, 0.1084, 0.8758], ["O", 0.1445, 0.7706, 0.7801], ["O", 0.7453, 0.1874, 0.6882], ["O", 0.3103, 0.7783, 0.462], ["O", 0.3556, 0.7851, 0.6236], ["Ta", 0.3292, 0.4427, 0.9122], ["O", 0.106, 0.0992, 0.4486], ["O", 0.2463, 0.6992, 0.707], ["Ta", 0.526, 0.8231, 0.7257], ["O", 0.2704, 0.2331, 0.802], ["Ta", 0.4295, 0.8821, 0.8396], ["O", 0.3577, 0.4757, 0.5674], ["Ta", 0.289, 0.4405, 0.6207], ["O", 0.976, 0.4974, 0.7941], ["Ta", 0.5712, 0.615, 0.7914], ["O", 0.7626, 0.7192, 0.9089], ["O", 0.2529, 0.9779, 0.5069], ["O", 0.5311, 0.7674, 0.9483], ["O", 0.2326, 0.1703, 0.6852], ["O", 0.2409, 0.5833, 0.952], ["O", 0.7622, 0.0987, 0.9599], ["O", 0.4672, 0.6377, 0.7374], ["O", 0.024, 0.6833, 0.8592], ["O", 0.8793, 0.2087, 0.9061], ["O", 0.6485, 0.5875, 0.9793], ["O", 0.0299, 0.9345, 0.824], ["O", 0.3731, 0.8787, 0.7434], ["O", 0.4392, 0.5959, 0.914], ["O", 0.3856, 0.4072, 0.9749], ["O", 0.5435, 0.8192, 0.671], ["O", 0.4767, 0.4655, 0.4807], ["O", 0.0161, 0.6925, 0.9522], ["Ta", 0.7194, 0.2655, 0.9285], ["Ta", 0.0972, 0.0756, 0.6993], ["O", 0.0231, 0.1673, 0.9616], ["O", 0.991, 0.4497, 0.4738], ["Ta", 0.195, 0.9602, 0.8965], ["O", 0.0876, 0.074, 0.6363], ["O", 0.6809, 0.3118, 0.6113], ["Sc", 0.0639, 0.2832, 0.905], ["O", 0.3799, 0.289, 0.6255], ["O", 0.5892, 0.8661, 0.8642], ["Ta", 0.4805, 0.9071, 0.6133], ["Ta", 0.9178, 0.0508, 0.9331], ["O", 0.9764, 0.1878, 0.784], ["Ta", 0.2649, 0.1644, 0.6261], ["O", 0.0388, 0.9348, 0.9198], ["O", 0.2034, 0.7731, 0.9053], ["Ta", 0.0899, 0.611, 0.909], ["O", 0.9529, 0.5244, 0.7009], ["Ta", 0.3344, 0.5549, 0.7044], ["O", 0.2522, 0.0238, 0.9445], ["O", 0.3642, 0.0301, 0.6329], ["O", 0.3856, 0.8816, 0.8973], ["O", 0.4515, 0.3797, 0.8787], ["Ta", 0.1669, 0.1185, 0.516], ["Ta", 0.575, 0.1076, 0.7697], ["O", 0.0044, 0.2407, 0.6974], ["Ta", 0.359, 0.7421, 0.9338], ["O", 0.7726, 0.3613, 0.8315], ["O", 0.8281, 0.357, 0.9769], ["Sc", 0.624, 0.6062, 0.9171], ["O", 0.8192, 0.6286, 0.5689], ["O", 0.0285, 0.0057, 0.5497], ["Ta", 0.8793, 0.5505, 0.7493], ["Ta", 0.7502, 0.8415, 0.8724], ["O", 0.324, 0.8157, 0.9834], ["Ta", 0.7685, 0.465, 0.5962], ["O", 0.4118, 0.525, 0.6553], ["O", 0.043, 0.3191, 0.8469], ["O", 0.681, 0.4289, 0.9079], ["O", 0.8233, 0.7951, 0.825], ["O", 0.8203, 0.9829, 0.8896], ["O", 0.1262, 0.9047, 0.6893], ["Ta", 0.6039, 0.376, 0.8503], ["O", 0.9242, 0.7083, 0.762], ["O", 0.612, 0.8021, 0.5927], ["Ta", 0.9102, 0.3351, 0.5019], ["O", 0.8597, 0.861, 0.6166], ["O", 0.4905, 0.4554, 0.8006], ["Ta", 0.755, 0.7306, 0.6064], ["O", 0.437, 0.7301, 0.8181], ["O", 0.8534, 0.357, 0.7505], ["O", 0.2706, 0.9584, 0.8383], ["O", 0.3274, 0.4317, 0.7447], ["O", 0.6343, 0.6288, 0.445], ["O", 0.8365, 0.3966, 0.5478], ["Ta", 0.479, 0.5352, 0.5322], ["Sc", 0.1321, 0.0967, 0.8128], ["O", 0.2533, 0.2322, 0.4854], ["O", 0.5399, 0.2474, 0.8104], ["O", 0.5026, 0.0052, 0.8077], ["O", 0.6254, 0.1185, 0.4443], ["O", 0.4627, 0.2055, 0.7402], ["O", 0.1818, 0.5795, 0.6081], ["O", 0.2432, 0.7591, 0.5433], ["Ta", 0.7158, 0.1615, 0.6328], ["O", 0.4659, 0.6983, 0.5259], ["Ta", 0.8647, 0.1893, 0.7322], ["O", 0.2308, 0.3133, 0.9223], ["O", 0.111, 0.6387, 0.4401], ["O", 0.8551, 0.1032, 0.6103], ["Ta", 0.3752, 0.8502, 0.5066], ["O", 0.2274, 0.1483, 0.5687], ["Ta", 0.9952, 0.7774, 0.8127], ["O", 0.0224, 0.4623, 0.9181], ["O", 0.2049, 0.4687, 0.678], ["O", 0.7943, 0.2843, 0.4674], ["O", 0.8987, 0.4182, 0.6266], ["Ta", 0.2159, 0.7402, 0.5962], ["O", 0.602, 0.0428, 0.6252], ["O", 0.6415, 0.2252, 0.8801], ["Ta", 0.2082, 0.847, 0.7353], ["O", 0.1665, 0.0223, 0.7523], ["O", 0.9346, 0.0384, 0.7195], ["O", 0.6263, 0.7696, 0.7692], ["Sc", 0.0349, 0.3971, 0.6651], ["O", 0.5855, 0.2504, 0.9615], ["O", 0.7262, 0.5951, 0.6384], ["O", 0.2254, 0.5281, 0.8785], ["O", 0.6131, 0.5005, 0.5623], ["Ta", 0.9253, 0.3398, 0.8092], ["O", 0.8874, 0.9206, 0.9786]]}, "structure_after_r2scan": {"lattice_angstrom": [[11.115, 0.0, 0.0], [0.0, 11.115, 0.0], [0.0, 0.0, 32.96]], "sites_fractional": [["Ga", 0.0217, 0.0167, 0.4096], ["Ga", 0.2189, 0.2209, 0.4285], ["Ga", 0.0257, 0.5088, 0.4192], ["Ga", 0.2243, 0.7269, 0.4161], ["Ga", 0.5215, 0.0069, 0.4242], ["Ga", 0.7151, 0.2338, 0.423], ["Ga", 0.5221, 0.5184, 0.4283], ["Ga", 0.7161, 0.7211, 0.4092], ["P", 0.1299, 0.3649, 0.3813], ["As", 0.3706, 0.1207, 0.3851], ["P", 0.1266, 0.8718, 0.3754], ["As", 0.378, 0.6169, 0.3811], ["P", 0.6167, 0.3762, 0.3821], ["As", 0.8652, 0.1295, 0.3797], ["P", 0.6201, 0.8769, 0.377], ["As", 0.8757, 0.6152, 0.3783], ["Ga", 0.0041, 0.2493, 0.3378], ["Ga", 0.2495, 0.0042, 0.3373], ["Ga", 0.9997, 0.7464, 0.3365], ["Ga", 0.2477, 0.4956, 0.3384], ["Ga", 0.4974, 0.2483, 0.3401], ["Ga", 0.7453, 0.9993, 0.3364], ["Ga", 0.4989, 0.745, 0.3373], ["Ga", 0.7394, 0.4944, 0.3377], ["P", 0.125, 0.125, 0.2951], ["As", 0.375, 0.375, 0.2951], ["P", 0.125, 0.625, 0.2951], ["As", 0.375, 0.875, 0.2951], ["P", 0.625, 0.125, 0.2951], ["As", 0.875, 0.375, 0.2951], ["P", 0.625, 0.625, 0.2951], ["As", 0.875, 0.875, 0.2951], ["Ga", 0.0044, 0.0, 0.2529], ["Ga", 0.2456, 0.25, 0.2529], ["Ga", 0.0044, 0.5, 0.2529], ["Ga", 0.2456, 0.75, 0.2529], ["Ga", 0.5044, 0.0, 0.2529], ["Ga", 0.7456, 0.25, 0.2529], ["Ga", 0.5044, 0.5, 0.2529], ["Ga", 0.7456, 0.75, 0.2529], ["P", 0.125, 0.375, 0.2108], ["As", 0.375, 0.125, 0.2108], ["P", 0.125, 0.875, 0.2108], ["As", 0.375, 0.625, 0.2108], ["P", 0.625, 0.375, 0.2108], ["As", 0.875, 0.125, 0.2108], ["P", 0.625, 0.875, 0.2108], ["As", 0.875, 0.625, 0.2108], ["Ga", 0.0044, 0.25, 0.1686], ["Ga", 0.2456, 0.0, 0.1686], ["Ga", 0.0044, 0.75, 0.1686], ["Ga", 0.2456, 0.5, 0.1686], ["Ga", 0.5044, 0.25, 0.1686], ["Ga", 0.7456, 0.0, 0.1686], ["Ga", 0.5044, 0.75, 0.1686], ["Ga", 0.7456, 0.5, 0.1686], ["P", 0.125, 0.125, 0.1265], ["As", 0.375, 0.375, 0.1265], ["P", 0.125, 0.625, 0.1265], ["As", 0.375, 0.875, 0.1265], ["P", 0.625, 0.125, 0.1265], ["As", 0.875, 0.375, 0.1265], ["P", 0.625, 0.625, 0.1265], ["As", 0.875, 0.875, 0.1265], ["Ga", 0.0081, 0.0, 0.0848], ["Ga", 0.2431, 0.2478, 0.0814], ["Ga", 0.0066, 0.5046, 0.083], ["Ga", 0.2453, 0.7518, 0.0825], ["Ga", 0.503, 0.0032, 0.0828], ["Ga", 0.7397, 0.2521, 0.0873], ["Ga", 0.5027, 0.5029, 0.0867], ["Ga", 0.7509, 0.746, 0.0844], ["P", 0.122, 0.3813, 0.037], ["As", 0.3769, 0.1264, 0.0364], ["P", 0.1219, 0.878, 0.0391], ["As", 0.3897, 0.6311, 0.0422], ["P", 0.6189, 0.3752, 0.0471], ["As", 0.8766, 0.1354, 0.048], ["P", 0.6332, 0.8749, 0.0414], ["As", 0.8818, 0.6306, 0.0391], ["Ga", 0.9669, 0.2734, 0.0001], ["Ga", 0.2701, 0.9711, 0.9972], ["Ga", 0.9834, 0.7822, 0.9934], ["Ga", 0.2706, 0.4979, 0.001], ["Ga", 0.4831, 0.2893, 0.9995], ["Ga", 0.7669, 0.9997, 0.006], ["Ga", 0.5599, 0.7157, 0.001], ["Ga", 0.7544, 0.4811, 0.0063], ["O", 0.4387, 0.9607, 0.5515], ["O", 0.739, 0.1452, 0.7671], ["Ta", 0.4004, 0.3149, 0.7791], ["O", 0.0791, 0.8515, 0.6115], ["O", 0.5942, 0.9858, 0.7273], ["Ta", 0.9744, 0.989, 0.602], ["O", 0.4715, 0.929, 0.4691], ["O", 0.0008, 0.2208, 0.5147], ["O", 0.7149, 0.5638, 0.7646], ["O", 0.6286, 0.5736, 0.8471], ["O", 0.1542, 0.3508, 0.6176], ["O", 0.1284, 0.1058, 0.8775], ["O", 0.1588, 0.7884, 0.7794], ["O", 0.7456, 0.2051, 0.6843], ["O", 0.2865, 0.7725, 0.4637], ["O", 0.3645, 0.8206, 0.6243], ["Ta", 0.3342, 0.443, 0.9115], ["O", 0.1006, 0.1071, 0.4455], ["O", 0.243, 0.7022, 0.7077], ["Ta", 0.5552, 0.8146, 0.725], ["O", 0.2747, 0.2369, 0.802], ["Ta", 0.4376, 0.8854, 0.8405], ["O", 0.3586, 0.4976, 0.5671], ["Ta", 0.2923, 0.4609, 0.6199], ["O", 0.9836, 0.495, 0.7933], ["Ta", 0.5752, 0.6161, 0.7942], ["O", 0.7677, 0.7205, 0.9075], ["O", 0.2384, 0.9874, 0.5036], ["O", 0.5388, 0.7664, 0.9481], ["O", 0.2303, 0.1875, 0.6818], ["O", 0.2438, 0.5817, 0.9509], ["O", 0.7689, 0.0971, 0.9586], ["O", 0.4757, 0.6457, 0.7359], ["O", 0.0384, 0.6933, 0.857], ["O", 0.8835, 0.2077, 0.9054], ["O", 0.6522, 0.5854, 0.9791], ["O", 0.0318, 0.9485, 0.8206], ["O", 0.39, 0.8779, 0.7322], ["O", 0.4469, 0.5938, 0.9145], ["O", 0.3863, 0.4042, 0.9733], ["O", 0.6412, 0.7889, 0.6784], ["O", 0.4695, 0.4784, 0.4797], ["O", 0.0193, 0.6906, 0.9498], ["Ta", 0.7267, 0.2631, 0.9295], ["Ta", 0.1029, 0.0854, 0.698], ["O", 0.0302, 0.1708, 0.9601], ["O", 0.9871, 0.4465, 0.4684], ["Ta", 0.2063, 0.961, 0.8981], ["O", 0.0817, 0.0872, 0.6348], ["O", 0.6812, 0.3316, 0.6064], ["Sc", 0.0646, 0.2826, 0.9025], ["O", 0.3756, 0.3064, 0.6217], ["O", 0.6003, 0.8786, 0.8623], ["Ta", 0.4742, 0.9454, 0.6033], ["Ta", 0.9283, 0.0486, 0.9333], ["O", 0.976, 0.1899, 0.7786], ["Ta", 0.2523, 0.1889, 0.6225], ["O", 0.0525, 0.9329, 0.923], ["O", 0.2134, 0.7745, 0.9048], ["Ta", 0.0968, 0.6139, 0.9065], ["O", 0.9492, 0.5354, 0.7002], ["Ta", 0.3348, 0.5616, 0.7056], ["O", 0.2662, 0.0295, 0.9446], ["O", 0.3547, 0.0558, 0.6253], ["O", 0.3968, 0.8811, 0.8983], ["O", 0.454, 0.3803, 0.8765], ["Ta", 0.1538, 0.13, 0.5137], ["Ta", 0.5764, 0.1064, 0.7667], ["O", 0.0048, 0.2533, 0.6953], ["Ta", 0.3667, 0.7409, 0.9343], ["O", 0.7768, 0.3632, 0.8298], ["O", 0.8305, 0.3555, 0.9751], ["Sc", 0.6313, 0.6059, 0.9178], ["O", 0.809, 0.6634, 0.5815], ["O", 0.018, 0.0113, 0.5504], ["Ta", 0.884, 0.5564, 0.7499], ["Ta", 0.7602, 0.8444, 0.8716], ["O", 0.3295, 0.8177, 0.9827], ["Ta", 0.7674, 0.4945, 0.5959], ["O", 0.4121, 0.5414, 0.6555], ["O", 0.049, 0.2923, 0.8415], ["O", 0.6854, 0.4256, 0.907], ["O", 0.8343, 0.7982, 0.8246], ["O", 0.839, 0.982, 0.8881], ["O", 0.1467, 0.9194, 0.6861], ["Ta", 0.6103, 0.369, 0.8515], ["O", 0.9375, 0.7126, 0.7618], ["O", 0.5991, 0.821, 0.5969], ["Ta", 0.9002, 0.3486, 0.5013], ["O", 0.8448, 0.8808, 0.6224], ["O", 0.5015, 0.4573, 0.7993], ["Ta", 0.7296, 0.7524, 0.6226], ["O", 0.4432, 0.7329, 0.8183], ["O", 0.8541, 0.3628, 0.7492], ["O", 0.2796, 0.9623, 0.8404], ["O", 0.3344, 0.4355, 0.7451], ["O", 0.6313, 0.6324, 0.4425], ["O", 0.8446, 0.4344, 0.5451], ["Ta", 0.4783, 0.5534, 0.5303], ["Sc", 0.1252, 0.1157, 0.8147], ["O", 0.2432, 0.2419, 0.4836], ["O", 0.5448, 0.2466, 0.8094], ["O", 0.5016, 0.0035, 0.8043], ["O", 0.6292, 0.1123, 0.4415], ["O", 0.4628, 0.207, 0.7393], ["O", 0.1886, 0.6042, 0.6108], ["O", 0.2437, 0.7846, 0.5481], ["Ta", 0.7131, 0.1842, 0.6283], ["O", 0.46, 0.7171, 0.5234], ["Ta", 0.8638, 0.1957, 0.7273], ["O", 0.232, 0.315, 0.9184], ["O", 0.0986, 0.6434, 0.4325], ["O", 0.8513, 0.1236, 0.6061], ["Ta", 0.3599, 0.8586, 0.5031], ["O", 0.2139, 0.1667, 0.5655], ["Ta", 0.0079, 0.7888, 0.8108], ["O", 0.0243, 0.4649, 0.9101], ["O", 0.2076, 0.4761, 0.6781], ["O", 0.7747, 0.2997, 0.4695], ["O", 0.8989, 0.4371, 0.6249], ["Ta", 0.2181, 0.7661, 0.601], ["O", 0.5946, 0.0684, 0.619], ["O", 0.6477, 0.2227, 0.8795], ["Ta", 0.2244, 0.8606, 0.7332], ["O", 0.1732, 0.0335, 0.7503], ["O", 0.9362, 0.0465, 0.7133], ["O", 0.633, 0.7771, 0.7728], ["Sc", 0.0322, 0.4113, 0.663], ["O", 0.5886, 0.2468, 0.9603], ["O", 0.7003, 0.5875, 0.6407], ["O", 0.2355, 0.533, 0.8772], ["O", 0.6171, 0.5227, 0.5575], ["Ta", 0.9269, 0.3388, 0.8062], ["O", 0.8911, 0.9197, 0.9773]]}, "definitions": "The barrier for holes is the channel's valence edge less the insulator's, and that for electrons is the insulator's conduction edge less the channel's. By our own rule, the glass's valence edge passes over one filled level for every 20 anions, which in oxides usually puts it 0.2 to 0.7 eV under the highest, and with nitrogen can put it further. Its conduction edge passes over up to as many empty levels that are spread over fewer than ten atoms.", "run_times": ["r²SCAN and HSE06 on the channel's crystal in our DFT code (8 atoms): 49 s on 16 vCPUs (AMD EPYC).", "melt, quench and vibrations of the glass with PET-MAD, 6 runs (102 atoms): 1,667 to 2,326 s each on 4 vCPUs (AMD EPYC).", "r²SCAN relaxation of the glass in our DFT code, 6 runs (102 atoms): 134 to 610 s each on 16 vCPUs (AMD EPYC, Intel Xeon).", "levels of the glass in our DFT code, once with HSE06 and twice with dielectric-dependent PBE0, 6 runs (102 atoms): 219 to 523 s each on 16 vCPUs (AMD EPYC, Intel Xeon).", "melt and quench of the insulator on the channel with PET-MAD, 10 runs (222 atoms): 832 to 2,370 s each on 16 vCPUs (AMD EPYC).", "r²SCAN relaxation of the stack in our DFT code, 10 runs (222 atoms): 191 to 592 s each on 16 vCPUs (AMD EPYC, Intel Xeon)."]}